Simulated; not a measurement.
{"material": "β-Al₀.₂₅In₀.₂₅Ga₁.₅O₃/β-Ga₂O₃ on β-Al₀.₂₅Ga₁.₇₅O₃(001)", "family": "junctions of β-Ga₂O₃'s alloys", "design": {"substrate": "beta-Al0.25Ga1.75O3", "face": "001", "first": "beta-Al0.25In0.25Ga1.5O3", "second": "beta-Ga2O3"}, "junction": "β-Al₀.₂₅In₀.₂₅Ga₁.₅O₃/β-Ga₂O₃ on β-Al₀.₂₅Ga₁.₇₅O₃(001)", "structure": "β-gallia", "substrate": "β-Al₀.₂₅Ga₁.₇₅O₃", "face": "(001)", "method": {"program": "dft", "version": "0.2.0 for most permittivities and relaxations of superlattices", "settings": "PAW at 520 eV. Each layer is relaxed in r²SCAN as a strained bulk crystal. Its band edges are those of a dielectric-dependent hybrid, which is PBE0 with its share of exact exchange set once to the inverse of the layer's electronic permittivity in r²SCAN. r²SCAN adds the shifts from a finer k-mesh and from spin–orbit coupling. The potentials at the atoms of an r²SCAN superlattice line up the two layers, whose middles are held while the interfaces relax, and the barriers are the mean of its two interfaces'."}, "check_against_measurements": {"summary": "The barrier for electrons was compared with 10 measured junctions of β-(Al,Ga)₂O₃ on β-Ga₂O₃ (Bhuiyan et al., 2020, 2021 and 2023; Wakabayashi et al., 2018), each a valence offset from photoemission plus measured gaps, with up to 52% Al, which was rounded to eighths. Its mean error was 0.07 eV in a value and 0.12 eV in a change between two junctions, but nine of the ten come from one laboratory and are uncertain by 0.15 to 0.2 eV, and four are on (100), which isn't offered here since its calculated value depends by up to 0.2 eV on where the alloy's cell is cut. The barrier for holes, on which the type of alignment rests, failed its check, and the face's effect, alloys with In or more Al, other substrates and the gaps are unchecked.", "properties": {"barrier for electrons": {"bar": "met", "least_change_taken_as_resolved": "0.2 eV"}}, "failed": {"barrier for holes": "an error in a change of 0.133 eV, against a bar of 0.06 and 0.125 for predicting no change"}}, "warnings": "An alloy is one small ordered cell, the interfaces are undoped, and the atoms don't vibrate. Whether a layer could be grown, or would relax its strain, separate or take another structure, is untested.", "definitions": "The barrier for electrons is the second layer's conduction edge less the first's, and that for holes is the first's valence edge less the second's. Of the four methods, the last is the result, and the only one that the check against measurements speaks of. The substrate only sets the lattice in the plane. Strain is positive under tension, against a lattice that in an alloy is interpolated linearly between calculated ones.", "barriers_from_the_first_layer_into_the_second_eV": {"r²SCAN": {"electrons": 0.003, "holes": 0.04}, "HSE06": {"electrons": 0.031, "holes": 0.042}, "dielectric-dependent hybrid": {"electrons": 0.013, "holes": 0.008}, "that hybrid with spin–orbit coupling": {"electrons": 0.013, "holes": 0.008}}, "calculated_alignment": "between straddling and staggered, as one barrier is under 0.1 eV", "layers": [{"material": "β-Al₀.₂₅In₀.₂₅Ga₁.₅O₃", "is_an_ordered_model_of_an_alloy": true, "strains_along_the_cell_vectors_in_the_plane_percent": [-1.47, -1.53], "principal_strains_in_the_plane_percent": [-1.53, -1.47], "strain_along_the_growth_percent": 1.16, "mean_bonds_A": {"In–O": 2.13, "Al–O": 1.94, "Ga–O": 1.996, "Ga–O in tetrahedra": 1.841}, "electronic_permittivity_r2scan": 3.7, "share_of_exact_exchange": 0.271, "orbitals_of_the_edges_r2scan": {"valence": {"O 2p": 0.981, "Ga 4p": 0.007, "Ga 3d": 0.005}, "conduction": {"O 2s": 0.306, "O 2p": 0.038, "In 5s": 0.125, "Al 3s": 0.037, "Ga 4s": 0.476, "Ga 4p": 0.017}}, "gap_eV": {"r²SCAN": 3.031, "HSE06": 4.148, "dielectric-dependent hybrid": 5.081, "that hybrid with spin–orbit coupling": 5.082}, "structure_before_relaxing_A": {"symbols": ["O", "O", "O", "O", "O", "O", "O", "O", "O", "O", "O", "O", "In", "Al", "Ga", "Ga", "Ga", "Ga", "Ga", "Ga"], "cell": [[12.198, 0.0, 0.0], [0.0, 3.023, 0.0], [-1.360672, 0.0, 5.731911]], "positions": [[1.862996, 0.0, 0.63051], [7.961996, 1.5115, 0.63051], [5.700515, 0.0, 1.473101], [11.799515, 1.5115, 1.473101], [9.493132, 0.0, 2.504845], [3.394132, 1.5115, 2.504845], [1.344196, 0.0, 3.227066], [7.443196, 1.5115, 3.227066], [5.136813, 0.0, 4.25881], [-0.962187, 1.5115, 4.25881], [8.974332, 0.0, 5.101401], [2.875332, 1.5115, 5.101401], [7.623429, 0.0, 1.79982], [1.524429, 1.5115, 1.79982], [3.213899, 0.0, 3.932091], [9.312899, 1.5115, 3.932091], [10.821242, 0.0, 1.175042], [4.722242, 1.5115, 1.175042], [0.016086, 0.0, 4.55687], [6.115086, 1.5115, 4.55687]]}, "structure_after_relaxing_A": {"symbols": ["O", "O", "O", "O", "O", "O", "O", "O", "O", "O", "O", "O", "In", "Al", "Ga", "Ga", "Ga", "Ga", "Ga", "Ga"], "cell": [[12.198, 0.0, 0.0], [0.0, 3.023, 0.0], [-1.344246, 0.0, 5.746008]], "positions": [[1.870324, 0.0, 0.706304], [8.038221, 1.5115, 0.478925], [5.520774, -0.0, 1.356482], [11.900639, 1.5115, 1.500784], [9.64001, 0.0, 2.609525], [3.301405, 1.5115, 2.467499], [1.31818, -0.0, 3.177423], [7.494805, 1.5115, 3.362689], [5.079585, -0.0, 4.197912], [-0.857182, 1.5115, 4.35026], [9.10754, 0.0, 5.192792], [2.77897, 1.5115, 5.025622], [7.592673, -0.0, 1.826394], [1.500192, 1.5115, 1.834979], [3.178799, -0.0, 3.858184], [9.443622, 1.5115, 4.034524], [10.902875, 0.0, 1.232584], [4.526687, 1.5115, 1.068259], [0.130978, 0.0, 4.64341], [6.06844, 1.5115, 4.53553]]}}, {"material": "β-Ga₂O₃", "is_an_ordered_model_of_an_alloy": false, "strains_along_the_cell_vectors_in_the_plane_percent": [-0.46, -0.53], "principal_strains_in_the_plane_percent": [-0.53, -0.46], "strain_along_the_growth_percent": 0.3, "mean_bonds_A": {"Ga–O": 1.993, "Ga–O in tetrahedra": 1.842}, "electronic_permittivity_r2scan": 3.77, "share_of_exact_exchange": 0.266, "orbitals_of_the_edges_r2scan": {"valence": {"O 2p": 0.986, "Ga 3d": 0.007}, "conduction": {"O 2s": 0.32, "O 2p": 0.009, "Ga 4s": 0.657, "Ga 4p": 0.013}}, "gap_eV": {"r²SCAN": 3.073, "HSE06": 4.221, "dielectric-dependent hybrid": 5.102, "that hybrid with spin–orbit coupling": 5.102}, "structure_before_relaxing_A": {"symbols": ["O", "O", "O", "O", "O", "O", "O", "O", "O", "O", "O", "O", "Ga", "Ga", "Ga", "Ga", "Ga", "Ga", "Ga", "Ga"], "cell": [[12.198, 0.0, 0.0], [0.0, 3.023, 0.0], [-1.390733, 0.0, 5.657787]], "positions": [[1.859689, 0.0, 0.622357], [7.958689, 1.5115, 0.622357], [5.69279, 0.0, 1.454051], [11.79179, 1.5115, 1.454051], [9.479996, 0.0, 2.472453], [3.380996, 1.5115, 2.472453], [1.327271, 0.0, 3.185334], [7.426271, 1.5115, 3.185334], [5.114478, 0.0, 4.203736], [-0.984522, 1.5115, 4.203736], [8.947578, 0.0, 5.03543], [2.848578, 1.5115, 5.03543], [7.61399, 0.0, 1.776545], [1.51499, 1.5115, 1.776545], [3.193277, 0.0, 3.881242], [9.292277, 1.5115, 3.881242], [10.81508, 0.0, 1.159846], [4.71608, 1.5115, 1.159846], [-0.007813, 0.0, 4.49794], [6.091187, 1.5115, 4.49794]]}, "structure_after_relaxing_A": {"symbols": ["O", "O", "O", "O", "O", "O", "O", "O", "O", "O", "O", "O", "Ga", "Ga", "Ga", "Ga", "Ga", "Ga", "Ga", "Ga"], "cell": [[12.198, 0.0, 0.0], [0.0, 3.023, 0.0], [-1.383709, 0.0, 5.658251]], "positions": [[1.865232, 0.0, 0.620573], [7.964232, 1.5115, 0.620573], [5.696855, 0.0, 1.444126], [11.795855, 1.5115, 1.444126], [9.482894, 0.0, 2.473753], [3.383894, 1.5115, 2.473753], [1.331397, 0.0, 3.184498], [7.430397, 1.5115, 3.184498], [5.117436, 0.0, 4.214125], [-0.981564, 1.5115, 4.214125], [8.949059, 0.0, 5.037678], [2.850059, 1.5115, 5.037678], [7.598439, 0.0, 1.782496], [1.499439, 1.5115, 1.782496], [3.215851, 0.0, 3.875755], [9.314851, 1.5115, 3.875755], [10.798772, 0.0, 1.152471], [4.699772, 1.5115, 1.152471], [0.015518, 0.0, 4.50578], [6.114518, 1.5115, 4.50578]]}}], "superlattice": {"thicknesses_A": {"β-Al₀.₂₅In₀.₂₅Ga₁.₅O₃": 14.4, "β-Ga₂O₃": 14.1}, "atoms_held": [1, 4, 7, 10, 13, 16, 19, 21, 23, 25, 26, 28, 31, 34, 37, 39, 41, 44, 46, 48, 51, 53, 54, 56, 58, 60, 63, 66, 69, 72, 75, 78, 80, 82, 85, 88, 91, 93, 95, 98], "structure_before_relaxing_A": {"symbols": ["O", "O", "O", "O", "O", "O", "O", "O", "O", "O", "O", "O", "O", "O", "O", "O", "O", "O", "O", "O", "O", "O", "O", "O", "O", "O", "O", "O", "O", "O", "In", "In", "In", "Al", "Al", "Al", "Ga", "Ga", "Ga", "Ga", "Ga", "Ga", "Ga", "Ga", "Ga", "Ga", "Ga", "Ga", "Ga", "Ga", "O", "O", "O", "O", "O", "O", "O", "O", "O", "O", "O", "O", "O", "O", "O", "O", "O", "O", "O", "O", "O", "O", "O", "O", "O", "O", "O", "O", "O", "O", "Ga", "Ga", "Ga", "Ga", "Ga", "Ga", "Ga", "Ga", "Ga", "Ga", "Ga", "Ga", "Ga", "Ga", "Ga", "Ga", "Ga", "Ga", "Ga", "Ga"], "cell": [[12.198, 0.0, 0.0], [0.0, 3.023, 0.0], [5.378112, 0.0, 28.510647]], "positions": [[1.870324, 0.0, 0.706304], [12.724078, 0.0, 6.452312], [11.379832, 0.0, 12.19832], [8.038221, 1.5115, 0.478925], [6.693975, 1.5115, 6.224933], [5.349729, 1.5115, 11.970941], [5.520774, 0.0, 1.356482], [4.176528, 0.0, 7.10249], [2.832282, 0.0, 12.848498], [11.900639, 1.5115, 1.500784], [10.556393, 1.5115, 7.246792], [9.212147, 1.5115, 12.9928], [9.64001, 0.0, 2.609525], [8.295764, 0.0, 8.355533], [6.951518, 0.0, 14.101541], [3.301405, 1.5115, 2.467499], [1.957159, 1.5115, 8.213507], [12.810913, 1.5115, 13.959515], [1.31818, 0.0, 3.177423], [12.171934, 0.0, 8.923431], [7.494805, 1.5115, 3.362689], [6.150559, 1.5115, 9.108697], [5.079585, 0.0, 4.197912], [3.735339, 0.0, 9.94392], [11.340818, 1.5115, 4.35026], [9.996572, 1.5115, 10.096268], [9.10754, 0.0, 5.192792], [7.763294, 0.0, 10.9388], [2.77897, 1.5115, 5.025622], [13.632724, 1.5115, 10.77163], [7.592673, 0.0, 1.826394], [6.248427, 0.0, 7.572402], [4.904181, 0.0, 13.31841], [1.500192, 1.5115, 1.834979], [12.353946, 1.5115, 7.580987], [11.0097, 1.5115, 13.326995], [3.178799, 0.0, 3.858184], [1.834553, 0.0, 9.604192], [9.443622, 1.5115, 4.034524], [8.099376, 1.5115, 9.780532], [10.902875, 0.0, 1.232584], [9.558629, 0.0, 6.978592], [8.214383, 0.0, 12.7246], [4.526687, 1.5115, 1.068259], [3.182441, 1.5115, 6.814267], [14.036195, 1.5115, 12.560275], [12.328978, 0.0, 4.64341], [10.984732, 0.0, 10.389418], [6.06844, 1.5115, 4.53553], [4.724194, 1.5115, 10.281538], [10.010763, 0.0, 17.814718], [8.627054, 0.0, 23.47297], [3.911763, 1.5115, 17.814718], [14.726054, 1.5115, 23.47297], [13.842386, 0.0, 18.638272], [12.458677, 0.0, 24.296522], [7.743386, 1.5115, 18.638272], [6.359677, 1.5115, 24.296522], [5.430425, 0.0, 19.667898], [16.244716, 0.0, 25.326149], [11.529425, 1.5115, 19.667898], [10.145716, 1.5115, 25.326149], [10.860637, 0.0, 14.720392], [9.476928, 0.0, 20.378643], [8.093219, 0.0, 26.036894], [4.761637, 1.5115, 14.720392], [15.575928, 1.5115, 20.378643], [14.192219, 1.5115, 26.036894], [14.646676, 0.0, 15.750019], [13.262967, 0.0, 21.40827], [11.879258, 0.0, 27.066522], [8.547676, 1.5115, 15.750019], [7.163967, 1.5115, 21.40827], [5.780258, 1.5115, 27.066522], [6.280299, 0.0, 16.573572], [4.89659, 0.0, 22.231824], [15.710881, 0.0, 27.890074], [12.379299, 1.5115, 16.573572], [10.99559, 1.5115, 22.231824], [9.611881, 1.5115, 27.890074], [15.74397, 0.0, 18.976642], [14.360261, 0.0, 24.634892], [9.64497, 1.5115, 18.976642], [8.261261, 1.5115, 24.634892], [12.745091, 0.0, 15.411649], [11.361382, 0.0, 21.0699], [9.977673, 0.0, 26.728151], [6.646091, 1.5115, 15.411649], [5.262382, 1.5115, 21.0699], [16.076673, 1.5115, 26.728151], [6.746303, 0.0, 18.346616], [5.362594, 0.0, 24.004867], [12.845303, 1.5115, 18.346616], [11.461594, 1.5115, 24.004867], [9.544758, 0.0, 16.041674], [8.161049, 0.0, 21.699925], [6.77734, 0.0, 27.358176], [3.445758, 1.5115, 16.041674], [14.260049, 1.5115, 21.699925], [12.87634, 1.5115, 27.358176]]}, "structure_after_relaxing_A": {"symbols": ["O", "O", "O", "O", "O", "O", "O", "O", "O", "O", "O", "O", "O", "O", "O", "O", "O", "O", "O", "O", "O", "O", "O", "O", "O", "O", "O", "O", "O", "O", "In", "In", "In", "Al", "Al", "Al", "Ga", "Ga", "Ga", "Ga", "Ga", "Ga", "Ga", "Ga", "Ga", "Ga", "Ga", "Ga", "Ga", "Ga", "O", "O", "O", "O", "O", "O", "O", "O", "O", "O", "O", "O", "O", "O", "O", "O", "O", "O", "O", "O", "O", "O", "O", "O", "O", "O", "O", "O", "O", "O", "Ga", "Ga", "Ga", "Ga", "Ga", "Ga", "Ga", "Ga", "Ga", "Ga", "Ga", "Ga", "Ga", "Ga", "Ga", "Ga", "Ga", "Ga", "Ga", "Ga"], "cell": [[12.198, 0.0, 0.0], [0.0, 3.023, 0.0], [5.378112, 0.0, 28.510647]], "positions": [[1.840837, -0.0, 0.709379], [12.724078, 0.0, 6.452312], [11.390693, 0.0, 12.195834], [8.096234, 1.5115, 0.477697], [6.693975, 1.5115, 6.224933], [5.335776, 1.5115, 11.96247], [5.53712, -0.0, 1.413414], [4.176528, 0.0, 7.10249], [2.802674, -0.0, 12.836992], [11.884331, 1.5115, 1.484651], [10.556393, 1.5115, 7.246792], [9.219291, 1.5115, 12.992993], [9.647122, -0.0, 2.615545], [8.295764, 0.0, 8.355533], [6.923567, 0.0, 14.050218], [3.291702, 1.5115, 2.472557], [1.957159, 1.5115, 8.213507], [12.809645, 1.5115, 13.977309], [1.311168, -0.0, 3.1764], [12.171934, 0.0, 8.923431], [7.496714, 1.5115, 3.362194], [6.150559, 1.5115, 9.108697], [5.073189, -0.0, 4.213948], [3.735339, 0.0, 9.94392], [11.341293, 1.5115, 4.354995], [9.996572, 1.5115, 10.096268], [9.10754, 0.0, 5.192792], [7.762061, 0.0, 10.932956], [2.77897, 1.5115, 5.025622], [13.621758, 1.5115, 10.767362], [7.612171, 0.0, 1.816771], [6.248427, 0.0, 7.572402], [4.861345, 0.0, 13.294663], [1.484519, 1.5115, 1.835971], [12.353946, 1.5115, 7.580987], [11.022959, 1.5115, 13.321411], [3.175131, -0.0, 3.859995], [1.834553, 0.0, 9.604192], [9.443099, 1.5115, 4.033488], [8.099376, 1.5115, 9.780532], [10.883992, 0.0, 1.214504], [9.558629, 0.0, 6.978592], [8.216437, 0.0, 12.708655], [4.552971, 1.5115, 1.110664], [3.182441, 1.5115, 6.814267], [14.010832, 1.5115, 12.557423], [12.328978, 0.0, 4.64341], [10.987532, 0.0, 10.383303], [6.06844, 1.5115, 4.53553], [4.721777, 1.5115, 10.270728], [10.03377, 0.0, 17.821456], [8.627054, 0.0, 23.47297], [3.894419, 1.5115, 17.818347], [14.726054, 1.5115, 23.47297], [13.842386, 0.0, 18.638272], [12.464294, -0.0, 24.306171], [7.743386, 1.5115, 18.638272], [6.355253, 1.5115, 24.277226], [5.430425, 0.0, 19.667898], [16.260507, -0.0, 25.343143], [11.529425, 1.5115, 19.667898], [10.137631, 1.5115, 25.311124], [10.839664, 0.0, 14.669867], [9.476928, 0.0, 20.378643], [8.073559, 0.0, 26.025382], [4.768778, 1.5115, 14.832891], [15.575928, 1.5115, 20.378643], [14.217334, 1.5115, 26.029909], [14.617991, 0.0, 15.698918], [13.262967, 0.0, 21.40827], [11.839543, -0.0, 27.055145], [8.589054, 1.5115, 15.782775], [7.163967, 1.5115, 21.40827], [5.827883, 1.5115, 27.085212], [6.316086, 0.0, 16.590808], [4.89659, 0.0, 22.231824], [15.802054, -0.0, 27.936832], [12.373814, 1.5115, 16.559441], [10.99559, 1.5115, 22.231824], [9.528614, 1.5115, 27.842679], [15.74397, 0.0, 18.976642], [14.383768, 0.0, 24.640223], [9.64497, 1.5115, 18.976642], [8.242223, 1.5115, 24.635394], [12.708612, 0.0, 15.380834], [11.361382, 0.0, 21.0699], [9.946288, 0.0, 26.695206], [6.701367, 1.5115, 15.44951], [5.262382, 1.5115, 21.0699], [16.116562, 1.5115, 26.770748], [6.753935, -0.0, 18.362243], [5.362594, 0.0, 24.004867], [12.836943, 1.5115, 18.342798], [11.461594, 1.5115, 24.004867], [9.580615, 0.0, 16.044729], [8.161049, 0.0, 21.699925], [6.811932, -0.0, 27.422082], [3.39144, 1.5115, 16.069578], [14.260049, 1.5115, 21.699925], [12.85597, 1.5115, 27.28456]]}}, "run_times": ["r²SCAN relaxation of a strained layer in the DFT code, 2 runs (20 atoms): 18 to 53 s each on 16 vCPUs (AMD EPYC).", "r²SCAN bands and permittivity of a strained layer in the DFT code, 2 runs (20 atoms): 74 to 95 s each on 16 vCPUs (AMD EPYC).", "r²SCAN, HSE06, dielectric-dependent hybrid and spin–orbit levels of a strained layer in the DFT code, 2 runs (20 atoms): 90 to 91 s each on 16 vCPUs (AMD EPYC).", "r²SCAN relaxation of the superlattice (100 atoms): 78 s on 16 vCPUs (AMD EPYC)."]}